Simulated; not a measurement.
{"formula": "AgHg2AlS4", "space_group": "I-42m", "property": "large polarons", "method": {"name": "r²SCAN, by Fröhlich's model and Feynman's solution of it, from the band masses, the Born charges and the vibrations at Γ", "program": "dft", "known_error": "In our tests on six simple semiconductors and halides, the electrons' coupling lay within 20% of the value that follows from measurements in five (listed by Devreese, arXiv:cond-mat/0004497) and was half of it in CuCl (whose measured phonon we took from memory), and holes, edges of d or f bands and compounds of Pb, Bi or Po weren't tested."}, "notes": ["Spin–orbit coupling is left out. Where an edge is made of the levels of Hg, other than s levels, it can change that carrier's mass severalfold, and the other values change with the mass.", "Masses are in electron masses, at the polar phonons' energy from each band edge, and α is the Fröhlich coupling. The model leaves out short-range forces, which can trap a carrier whatever its α.", "Here k is in the reciprocal vectors of the cell that is given.", "The remaining notes are on the crystal's structure and ground state.", "r²SCAN puts Cu's and Ag's filled d levels too high, so such a compound's gap is typically 0.6 to 1.1 eV too narrow, and can close."], "caution": "Some of these results are doubtful; see the notes after them.", "structure": {"cell": {"a": 5.837, "c": 11.056}, "sites": [["Ag", "2a", 0, 0, 0], ["Hg", "4d", 0, 0.5, 0.25], ["Al", "2b", 0, 0, 0.5], ["S", "8i", 0.2283, 0.2283, 0.3865]], "relaxed_in": "r²SCAN", "starting_structure": "a calculated one, made by putting other elements into a structure from the Materials Project or the Crystallography Open Database and relaxing it with the learned potential PET-OMat"}, "values": {"electron_frohlich_coupling": null, "electron_polaron_binding_meV": null, "electron_polaron_mass_m_e": null, "hole_frohlich_coupling": null, "hole_polaron_binding_meV": null, "hole_polaron_mass_m_e": null, "mean_longitudinal_polar_phonon_meV": null}, "ground_state": {"method": "r²SCAN", "program": "dft", "energy_above_hull_meV_per_atom": 22, "magnetic_order": "none"}, "notes_on_the_results": {"notes": ["A polar vibration is so soft that the coupling depends on small errors in the forces. The lowest polar one lies at 25 cm⁻¹, and its kinetic energy is 49% Ag, 37% Hg and 12% S. Adding (2.5 meV)² to the square of each vibration's energy changes the coupling by more than our limit of 8%.", "ε∞ is 6.97 and ε₀ is 16.0, and 1/ε∞ − 1/ε₀, as a mean over directions, is 0.0801. The longitudinal polar modes that screen most lie between 4 and 55 meV. One mean stands for them only roughly. Of all this, only ε∞ counts as a value.", "Electrons, at Γ: the conductivity mass is 0.14, and α uses ⟨√m⟩² = 0.14. Summed over the polar modes, α is 0.85, and with a mean phonon of 20 meV the length √(ħ/2mω) is 36.9 Å. The polaron is bound by 17.3 meV, and its mass is 0.16. None of these numbers for the electrons counts as a value, since they rest on that soft vibration.", "Holes, at a point near k = (0.53, 0, 0.03): the conductivity mass is 1.1, and α uses ⟨√m⟩² = 1.2. Summed over the polar modes, α is 2.44, and with a mean phonon of 21 meV the length √(ħ/2mω) is 12.5 Å. The polaron is bound by 51.8 meV, and its mass is 1.9. None of these numbers for the holes counts as a value, since they rest on that soft vibration, and since in r²SCAN another valley at a point near k = (0.26, 0, 0.34), or a flat stretch of the band, lies within 0.05 eV of their edge, and the model leaves that out.", "With so narrow a calculated gap, ε∞ and a light band's mass can be far off, and the polarons' values with them."]}, "run_times": {"this_property": ["r²SCAN DFPT Γ-point phonons, permittivity and Born charges with their ground state (8 atoms, 147 k-points, 8×8×8 k-mesh for the density and further k-points of its own for the field's response): 38 s on 16 vCPUs (AMD EPYC).", "r²SCAN DFPT Γ-point phonons with their ground state (8 atoms, 432 k-points): 45 s on 16 vCPUs (AMD EPYC).", "r²SCAN single point with band energies, 4 runs (8 atoms, 147 k-points): from 10 s (bands at 1 k-point) to 13 s (bands at 26 k-points) on 4 vCPUs (AMD EPYC), summing to 46 s.", "r²SCAN single point with band energies (8 atoms, 147 k-points, bands at 197 k-points): 13 s on 16 vCPUs (AMD EPYC).", "Together these used 29 vCPU-minutes."]}}